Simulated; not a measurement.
{"formula": "Y4AgAl12", "space_group": "Im-3m", "property": "optical response and colour of a metal", "method": {"name": "r²SCAN", "program": "dft", "known_error": "In our tests on 21 metals, its reflectance near 633 nm missed the measured one by 4 percentage points in the median, but by 19 to 28 in copper, TiN and AuAl₂, and in an earlier test by 38 in VN."}, "notes": ["The spectrum is that of independent particles, without local fields or spin–orbit coupling. The free electrons' damping isn't calculated, but taken as 0.1 eV. The transitions between bands are smeared by 0.1 eV, and their lifetimes, which would smooth peaks and dips, are left out.", "A reflectance is a flat surface's at normal incidence, and the colour is that of its mirror reflection in daylight. They and ε are means over polarisations. The film is free-standing and has that mean ε, and the sunlight is AM1.5G. The sphere is far smaller than the wavelength, and a value for a range is a mean over photon energy. The dip is the lowest clear local minimum from 390 to 750 nm, and its place is only rough.", "The lowest plasmon is taken as the first energy at which ε₁ rises through zero with an ε₂ under 2, or under 5 if that zero is sharp. The strongest peak of energy loss can lie far higher. Over 8 eV ε₁ often grazes zero, so the plasmon can be many eV wide, and another zero could have counted. Its energy hasn't been tested against measurement."], "structure": {"cell": {"a": 8.676}, "sites": [["Y", "8c", 0.25, 0.25, 0.25], ["Ag", "2a", 0, 0, 0], ["Al", "12d", 0.25, 0, 0.5], ["Al", "12e", 0.3024, 0, 0]], "relaxed_in": "r²SCAN", "starting_structure": "a calculated one from the Alexandria database"}, "values": {"unscreened_plasma_energy_of_free_electrons_eV": 3.58, "lowest_plasmon_eV": 14.55, "interband_onset_eV": null, "reflectance_percent": {"450 nm": 64, "550 nm": 58, "633 nm": 60, "650 nm": 60}, "permittivity_at_633_nm": {"ε1": -2.1, "ε2": 28}, "dip_in_reflectance": {"wavelength_nm": 530, "reflectance_percent": 58}, "interband_ε2": {"0.5 eV": 101, "0.75 eV": 45, "1 eV": 40, "1.25 eV": 32, "1.5 eV": 36, "2 eV": 27, "3 eV": 18, "5 eV": 7.4}, "plasmonic_quality_−ε1/ε2_at_633_nm": 0.08, "colour_CIELAB": {"L*": 81, "a*": 3, "b*": -4, "C*": 5}, "sunlight_absorbed_by_an_opaque_piece_percent": 36, "daylight_through_a_10_nm_film_percent": 16, "absorption_of_a_small_sphere_in_water_um2_per_um3": {"400 to 700 nm": 11, "700 to 1350 nm": 4.2}, "mean_interband_ε2_from_800_to_2500_nm": 44}, "ground_state": {"method": "r²SCAN", "program": "dft", "energy_above_hull_meV_per_atom": 14, "magnetic_order": "none"}, "notes_on_the_results": {"notes": ["The mean ε₁ first rises through zero at 1.28 eV, but with an ε₂ of 32 that is too damped to count as a plasmon. The lowest zero that is sharp, or has little loss, is the plasmon at 14.55 eV.", "The mean ε₂ of the transitions between bands is already over 1 at 0.3 eV, the lowest energy that is looked at, so no onset is given. A clear window, in which it stays under 1 just above the plasmon, is looked for only where the plasmon lies under 5 eV.", "The absorption of a small sphere of it in water has no strong, clear peak between 0.5 and 5 eV, but rises to 67 μm² per μm³ by 5 eV. The sphere's plasmon needs ε₁ near −3.5 and a small ε₂."]}, "run_times": {"this_property": ["r²SCAN single point with independent-particle optics (17 atoms, 6×6×6 k-mesh, 115 empty bands): 10 min on 4 vCPUs (AMD EPYC)."]}}